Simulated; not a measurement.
{"formula": "Ca2RhIn3", "space_group": "P6_3/mmc", "property": "orbital make-up of the electronic states", "method": {"name": "r²SCAN, with Löwdin's projections of the states", "program": "our DFT code", "known_error": "In our tests on 61 crystals, our DFT code and VASP agreed within 0.05 eV on a centre and 1 point on a share nine times in ten, but another choice of orbitals often changes a share by 10 to 60% of itself, and typically moves a centre by 0.1 eV, or by 0.3 for an early metal's d and 0.7 for a metal's p."}, "notes": ["Our DFT code projects the states on free atoms' orbitals, made orthogonal by Löwdin's method, and our own script averages over energy, so counts and shares are approximate.", "A shell's centre is the mean energy of the middle 80% of its filled states, over all its element's atoms, and its marks are the means around their 10% and 90% points. Its count includes its share of the bonds, so a formally empty shell has one too.", "Energies are from the Fermi level, and states are counted down to −12 eV, or −17 for In 5s and In 5p. A shell may have gaps between its marks, so its centre is a mean and needn't be a level. Weight in a distant band can pull a mark far out, and the centre too.", "Densities of states are of both spins, and are converged to about 5%, except beside narrow peaks and in dips. Those at the Fermi level are averaged over about 0.1 eV, so beside a steep edge they take in its tail.", "The rest of the states lies in shells that aren't named, such as most elements' outer s, or in no orbital, as between the atoms. Most metals' empty p shells aren't projected on, so their neighbours' counts and shares take in part of that weight.", "The empty d shell of Ca is projected on for the shares, and not for the counts.", "The d shell of Ca is wide enough to take in part of the neighbours' states, so its weight at the Fermi level can be too high.", "These states are calculated without spin–orbit coupling, which would split In 5p."], "structure": {"cell": {"a": 5.938, "c": 9.154}, "sites": [["Ca", "4f", "1/3", "2/3", 0.0539], ["Rh", "2a", 0, 0, 0], ["In", "6h", 0.8366, 0.6732, 0.25]], "relaxed_in": "r²SCAN", "starting_structure": "a calculated one from the Alexandria database"}, "values": {"filled_shells": {"Rh 4d": {"electrons_per_atom": 8.6, "centre_eV": -1.83, "lower_mark_eV": -3.0, "upper_mark_eV": -0.9}, "In 5s": {"electrons_per_atom": 1.2, "centre_eV": -5.72, "lower_mark_eV": -8.3, "upper_mark_eV": -2.0}, "In 5p": {"electrons_per_atom": 2.6, "centre_eV": -2.53, "lower_mark_eV": -6.5, "upper_mark_eV": -0.4}}, "states_at_the_fermi_level_per_eV_per_atom": 0.48, "mean_states_per_eV_per_atom_in_ranges_from_the_fermi_level": {"−1.5 to 0 eV": 0.59, "−0.3 to 0 eV": 0.62, "0 to 0.3 eV": 0.36, "0 to 1.5 eV": 0.39}, "shares_at_the_fermi_level_percent": {"In 5p": 50, "Ca 3d": 23, "Rh 4d": 17, "In 5s": 4, "the rest": 6}, "states_at_the_fermi_level_per_eV_per_atom_of_its_element": {"Ca 3d": 0.33, "Rh 4d": 0.5, "In 5s": 0.036, "In 5p": 0.48}}, "ground_state": {"method": "r²SCAN", "program": "our DFT code", "energy_above_hull_meV_per_atom": 39, "magnetic_order": "none"}, "notes_on_the_results": {"notes": ["Within 1.5 eV of the Fermi level the density of states, per eV and atom and averaged over about 0.1 eV, is highest (1.29) at the lower end of that range. Within 1.5 eV of the Fermi level it is lowest (0.28) at +1.00 eV."]}, "run_times": {"this_property": ["Our DFT code, r²SCAN single point with density of states, 2 runs (12 atoms, 196 k-points, 1,183-point k-mesh for the density of states): 16 to 17 s each on 16 vCPUs (AMD EPYC).", "Of these, the runs added for the analysis of the shells (methods run: r²SCAN) used 4.3 vCPU-minutes.", "Of these, the runs added for the analysis of the Fermi level (methods run: r²SCAN) used 4.5 vCPU-minutes.", "A calculation may also rest on runs that weren't added for it."]}}